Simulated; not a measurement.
{"formula": "CdTe", "space_group": "F-43m", "property": "a dopant's or impurity's charge states, levels and formation energy", "of": {"defect": "interstitial K"}, "series": ["Guests between the atoms in CdTe (F-43m)", "K between the atoms in different crystals"], "results": {"r²SCAN+rVV10": {"method": {"name": "r²SCAN+rVV10 supercell at one k-point, searched from several starting structures in PBEsol, corrected for its size, and set against HSE06's band edges, with the energies of the states that are stable or nearly so from a larger supercell of 128 atoms at four k-points", "program": "VASP 6.6.1 for the supercells and the alignment of the band edges, and our DFT code for the host's permittivities, gap in HSE06 and competing phases, with our own scripts for the search, the relaxations and the size correction", "known_error": "As it's run here, against 10 measured levels of interstitials (all in Si or Ge), this method was 0.08 eV off on average, or 7% of the gap (18% at worst), where guessing mid-gap is 27% off. Any that it didn't find in the gap (2) count as at its edge. That passed our mark. The tests of the method as it's run here weren't blind: the calculation, and our rules for which values count, were refined after results on those cases had been seen, though nothing was fitted to them. Formation energies were checked only for 8 interstitial 3d metals in Si, and were 0.43 eV (16%) from measured ones on average, and mostly too low.", "formation_energies": "They are VASP's, all lowered by 0.04 eV, which is our DFT code's difference from it on single points at a charge of +1, each with its own elements. That is because VASP's PAW files here are lighter."}, "values": {"host_band_gap_in_HSE06_eV": 1.57, "stable_charges": [1, 0], "transition_levels": [{"charges": "+1/0", "rests_on": "a hydrogen-like model with r²SCAN's band mass", "above_valence_band_eV": 1.56, "below_conduction_band_eV": 0.01, "kind": "shallow donor"}], "formation_energy_with_fermi_level_at_valence_band_top_eV": {"+1": 0.03, "0": 1.59}, "formation_energy_with_fermi_level_in_mid_gap_eV": 0.81, "growth_for_these_energies": {"favours_the_defect": "most", "chemical_potentials_from_elements_at_0_K_eV": {"K": -1.55}, "in_equilibrium_with": ["elemental Cd", "solid K₂Cd₃Te₄ from the Materials Project"]}}, "bader_charges": {"method": "Bader's partition of r²SCAN+rVV10's density in our DFT code, on VASP's structures and spins, in units of e. They are usually much smaller than formal charges.", "by_the_cell's_charge": {"+1": {"guest": 0.7, "nearest_neighbours": [{"element": "Cd", "count": 4, "mean_charge": 0.58, "in_the_perfect_crystal": 0.61}, {"element": "Te", "count": 6, "mean_charge": -0.66, "in_the_perfect_crystal": -0.61}]}}}, "second_code": {"method": "Our DFT code repeated the stable states in r²SCAN+rVV10 as single points on VASP's structures and spins, with its own PAW files and its own energies of the elements. It then searched each for a lower electronic state, with the spin free and the atoms held. The structures, the band edges, any change in a larger supercell and any hydrogen-like estimate are taken from the first calculation, so those aren't checked.", "formation_energy_from_the_elements_in_mid_gap": {"VASP_eV": -0.7, "dft_eV": -0.73, "difference_as_percent": -5.5}, "search_by_charge": {"+1": "It found no state more than 0.05 eV lower."}}}, "HSE06": {"method": {"name": "HSE06 supercell at one k-point, with the atoms relaxed from where r²SCAN+rVV10 left them after a search in PBEsol, and corrected for its size, with r²SCAN+rVV10's changes of energy in a larger supercell of 128 atoms at four k-points", "program": "Our DFT code, after the semilocal runs in VASP 6.6.1, with our own scripts for the search, the relaxations and the size correction", "known_error": "As it's run here, against 9 measured levels of interstitials (all in Si or Ge), this method was 0.13 eV off on average, or 12% of the gap (28% at worst), where guessing mid-gap is 26% off. Any that it didn't find in the gap (2) count as at its edge. That missed our pass mark, since it lacked over a fifth of the levels. It gave no value for 1 more. The tests of the method as it's run here weren't blind: the calculation, and our rules for which values count, were refined after results on those cases had been seen, though nothing was fitted to them."}, "values": {"host_band_gap_eV": 1.57, "stable_charges": [1, 0], "transition_levels": [{"charges": "+1/0", "rests_on": "a hydrogen-like model with r²SCAN's band mass", "above_valence_band_eV": 1.56, "below_conduction_band_eV": 0.01, "kind": "shallow donor"}]}}, "DD-RSH-CAM": {"method": {"name": "DD-RSH-CAM supercell at one k-point, with the atoms relaxed from where r²SCAN+rVV10 left them after a search in PBEsol, and corrected for its size, with r²SCAN+rVV10's changes of energy in a larger supercell of 128 atoms at four k-points", "program": "Our DFT code, after the semilocal runs in VASP 6.6.1, with our own scripts for the search, the relaxations and the size correction", "known_error": "As it's run here, against 9 measured levels of interstitials (all in Si or Ge), this method was 0.23 eV off on average, or 20% of the gap (54% at worst), and mostly too high, where guessing mid-gap is 26% off. Any that it didn't find in the gap (2) count as at its edge. That missed our pass mark, since it lacked over a fifth of the levels. It gave no value for 1 more. The tests of the method as it's run here weren't blind: the calculation, and our rules for which values count, were refined after results on those cases had been seen, though nothing was fitted to them."}, "values": {"host_band_gap_eV": 1.96, "stable_charges": [1, 0], "transition_levels": [{"charges": "+1/0", "rests_on": "a hydrogen-like model with r²SCAN's band mass", "above_valence_band_eV": 1.95, "below_conduction_band_eV": 0.01, "kind": "shallow donor"}]}}}, "agreement": "The functionals r²SCAN+rVV10, HSE06 and DD-RSH-CAM agree that this defect can turn positive (a donor level), and that it is stable at a charge of +1 and 0. A level counts here however deep it is, and needn't dope the crystal. The one level that can be compared is (+1/0): r²SCAN+rVV10, HSE06 and DD-RSH-CAM make it shallow by the same hydrogen-like model, and differ by under 1% of the gap. These results aren't independent: the hybrids start from r²SCAN+rVV10's structures and spins, or from each other's, and try no other charge, and r²SCAN+rVV10 takes HSE06's band edges.", "formation_energy_from_the_elements_in_mid_gap": {"about": "The guest comes from its element at 0 K, and any atom that it replaces returns to its own, so no compound limits their chemical potentials. The Fermi level is in the middle of HSE06's gap, and each method has its own lowest charge there. The elements have r²SCAN's structures and magnetic orders in each method, but for weak moments and moves worth under 0.05 eV, and any change that r²SCAN found in a larger supercell is added in each. Unless it's noted otherwise, the r²SCAN and rev-vdW-DF2 values are VASP's, shifted by our DFT code's difference from it on single points in r²SCAN. The HSE06 value comes from the same code and supercells as its levels, with no dispersion forces. The rev-vdW-DF2 value comes from single points in VASP on r²SCAN's structures and spins, at each charge within 0.5 eV of the lowest in r²SCAN. HSE06's and rev-vdW-DF2's formation energies haven't been checked against measurements.", "r²SCAN+rVV10": {"program": "VASP, shifted towards our DFT code", "charge": 1, "energy_eV": -0.73}, "HSE06": {"program": "our DFT code", "charge": 1, "energy_eV": -0.31, "by_charge_with_fermi_level_at_valence_band_top_eV": {"+1": -1.1}}, "rev-vdW-DF2": {"program": "VASP, shifted towards our DFT code", "charge": 1, "energy_eV": -0.59}, "agreement": {"on_the_sign": "they agree", "spread_eV": 0.42, "spread_as_percent_of_the_mean_size": 77}}, "explaining_quantities": {"about": "These are for the first supercell, and the charges that came out stable, except those whose energy is only an estimate. Each functional relaxes from the last one's structure, and stops once it's predicted to gain under 8 meV more (16 in r²SCAN, after its first step), so distances may be a few hundredths of an Å off its own minimum, or still the last one's. One k-point can split bonds that should be equal, by as much as 6% for a soft centre in a narrow gap, and so a splitting of that size doesn't show a real distortion. A guest's move off its site may be false too. Orbitals are Kohn–Sham ones at the supercell's one k-point, which misses the band edges, and count from that functional's own valence-band top with no correction for the cell's charge, so they aren't transition levels. The nearest atoms needn't all be bonded.", "host_band_edges_on_r²SCAN+rVV10's_structure_with_the_mean_potentials_aligned": {"r²SCAN+rVV10": {"valence_band_top_eV": 0.0, "conduction_band_bottom_eV": 1.17}, "HSE06": {"valence_band_top_eV": -0.25, "conduction_band_bottom_eV": 1.32}}, "host_static_permittivity_in_r²SCAN_principal_values": [10.4, 10.4, 10.4], "r²SCAN+rVV10": {"moments_and_shares": "within VASP's atomic spheres", "by_charge": {"+1": {"no_atom_moved_in_this_functional": true, "nearest_atoms_Å": {"Cd": [3.08, 3.08, 3.09, 3.09], "Te": [3.27, 3.28, 3.28, 3.28, 3.28, 3.28]}, "largest_move_of_a_host_atom_Å": 0.27, "the_cell's_moment_μB": 0, "highest_filled_orbital": {"eV": -0.1, "percent_on_the_guest": 0}, "lowest_empty_orbital": {"eV": 2.05, "percent_on_the_guest": 0}}}}, "HSE06": {"moments_and_shares": "Hirshfeld's and Voronoi's, in our DFT code", "by_charge": {"+1": {"no_atom_moved_in_this_functional": true, "nearest_atoms_Å": {"Cd": [3.08, 3.08, 3.09, 3.09], "Te": [3.27, 3.28, 3.28, 3.28, 3.28, 3.28]}, "largest_move_of_a_host_atom_Å": 0.27, "the_cell's_moment_μB": 0, "highest_filled_orbital": {"eV": -0.13, "percent_on_the_guest": 0}, "lowest_empty_orbital": {"eV": 2.5, "percent_on_the_guest": 1}}}}, "DD-RSH-CAM": {"moments_and_shares": "Hirshfeld's and Voronoi's, in our DFT code", "by_charge": {"+1": {"no_atom_moved_in_this_functional": true, "nearest_atoms_Å": {"Cd": [3.08, 3.08, 3.09, 3.09], "Te": [3.27, 3.28, 3.28, 3.28, 3.28, 3.28]}, "largest_move_of_a_host_atom_Å": 0.27, "the_cell's_moment_μB": 0, "highest_filled_orbital": {"eV": -0.14, "percent_on_the_guest": 0}, "lowest_empty_orbital": {"eV": 2.89, "percent_on_the_guest": 1}}}}}, "structure": {"host": {"relaxed_in": "r²SCAN+rVV10", "relaxed_by": "our DFT code", "cell": {"a": 6.517}, "sites": [["Cd", "4a", 0, 0, 0], ["Te", "4c", 0.25, 0.25, 0.25]], "starting_structure": "a measured one from the Crystallography Open Database"}, "defect_in_r²SCAN+rVV10": {"supercell_vectors_Å": [[9.775, 0.0, -9.775], [0.0, 9.775, -9.775], [9.775, 9.775, 0.0]], "the_16_nearest_atoms_from_the_guest_by_charge_Å": {"+1": [["Cd", 1.76, -1.78, -1.79], ["Cd", -1.79, -1.75, 1.8], ["Cd", 1.81, 1.78, 1.76], ["Cd", -1.78, 1.81, -1.76], ["Te", 0.01, 3.27, 0.01], ["Te", 3.28, -0.03, -0.02], ["Te", 0.01, -0.01, 3.28], ["Te", -0.02, -0.01, -3.28], ["Te", -0.02, -3.28, 0.0], ["Te", -3.28, 0.0, 0.01], ["Cd", 1.62, -4.89, 1.63], ["Cd", 4.88, -1.66, 1.63], ["Cd", 1.63, 1.64, -4.89], ["Cd", -4.9, -1.63, -1.62], ["Cd", -1.64, 1.64, 4.89], ["Cd", -1.64, 4.88, 1.65]]}}}, "notes": {"on all the methods": ["Charges from +1 to −1 were calculated, in a supercell of 54 atoms whose images lie 13.8 Å apart. There, at one mean-value k-point, away from Γ, VASP relaxed 33 defect structures with PBEsol, and then, with r²SCAN+rVV10, the best at each charge that the defect held. A relaxation stops, often at its first step in the second functional, once it is predicted to gain under 4 meV more in the first or 8 meV in the second (16 after its first step), and that gain is counted. One that runs out of steps may have up to 50 meV left. The size correction (after Kumagai and Oba) uses a static permittivity of 10.4. Of the structures in PBEsol, 24 began from random places, at a charge of +1. An earlier best structure at each such charge was also relaxed further in PBEsol, towards a tolerance of 0.2 meV. Where PBEsol left other forms near the best there, the lowest few were relaxed in r²SCAN+rVV10 too. That stage found no clearly lower state that is counted.", "At a charge of +1, it has 4 Cd at 3.09 Å and 6 Te at 3.28 Å.", "Only its likeliest places and some random ones were calculated, so a lower one may have been missed.", "A guest that takes a host atom's site, and leaves that atom between the others, can count as this defect too, but the search often misses such forms. The values aren't compared with those of the two as separate defects, which may cost less.", "Only the nearest neighbours are listed, so longer bonds may be left out.", "Every value leaves out spin–orbit coupling, which in r²SCAN+rVV10 narrows the host's gap by 0.26 eV (22%).", "The host was relaxed with its symmetry kept. On a coarser k-mesh that both codes took, VASP's gap with the supercell's PAW files differs from our DFT code's in HSE06 by −0.092 eV (−5.8%), and in DD-RSH-CAM by −0.060 eV (−3.1%). The conduction-band bottom is set by our DFT code's gap, so depths below it from VASP's cells would change by as much against VASP's own.", "DD-RSH-CAM's share of exact exchange comes from the electronic permittivity in r²SCAN, and wasn't made self-consistent. Fitted to the screening in the random-phase approximation on r²SCAN's bands, its inverse range is 1.14 Å⁻¹.", "The search can still miss a lower structure. In 91 settled defects of a random sample, twelve further random starting structures at each charge that they held lowered the least energy at some Fermi level by over 0.1 eV in 11, in r²SCAN's first supercell. The median of those falls was 0.4 eV (17% of the gap), and the largest 1.9 eV. Counting unstable charges too, 27 of 424 states fell by over 0.1 eV. This record's search had one more round than was tested there, and how often that still misses a structure wasn't measured.", "To scale any error here, 0.1 eV is 6.3% of this crystal's gap in HSE06. The tests and other runs of ours that the methods' notes cite mostly used earlier builds of the programs."], "on r²SCAN+rVV10": ["Aligned by the mean electrostatic potential, HSE06's valence-band top lies 0.25 eV below r²SCAN+rVV10's, and its conduction-band bottom 0.15 eV above r²SCAN+rVV10's, whose gap is 1.17 eV with the supercell's settings. Unless it is said below, a deep level stays put while those edges move, so its depth changes by that edge's shift.", "With r²SCAN+rVV10, VASP also relaxed the states that are stable or nearly so in a larger supercell, of 128 atoms whose images lie 18.4 Å apart, and corrected them likewise. That changed their energies by −0.04 eV at +1. In that cell they and the perfect crystal were last relaxed with four k-points in place of one, which by itself changed their energies by up to 0.01 eV. The results include those changes, while the structures are the first cell's. Any other charge takes the change of the nearest one that was repeated. Counting from the valence-band top, the first cell alone gave (+1/0) shallow, about 0.013 eV from the conduction-band bottom by a hydrogen-like model.", "The level (+1/0) is shallow: no deeper state of its electron was found by a search that began in PBEsol, and a hydrogen-like model with a calculated band mass of 0.11 free-electron masses binds it by roughly 0.013 eV.", "From its element at 0 K, whatever else that would form, it costs 1.55 eV less.", "The chemical potentials rest on energies at 0 K in r²SCAN+rVV10, by our DFT code, of the elements, the host and any competing phases, each relaxed within its symmetry and searched for lower magnetic states in small cells. Those phases were picked from lists of known and predicted crystals by earlier calculations and learned potentials' estimates, so one may have been missed. Unmeasured cells that seem to be only the host with a little of the guest weren't counted."], "on HSE06": ["Our DFT code then relaxed the perfect cell and two of the defect's structures in HSE06, on the same lattice but without dispersion forces. The perfect cell's atoms hardly moved. The valence-band top is the perfect cell's highest level, moved by HSE06's step from its k-point to the true top, and the gap of 1.6 eV is HSE06's by our DFT code.", "At each structure's end our DFT code searched for a lower electronic state, with the net spin free. The atoms were held in that search, so it can miss a state that is lower only once they have moved. For the states that count it found none more than 0.03 eV lower.", "With r²SCAN+rVV10, VASP also relaxed the states that are stable or nearly so in a larger supercell, of 128 atoms whose images lie 18.4 Å apart, and corrected them likewise. That changed their energies by −0.04 eV at +1. In that cell they and the perfect crystal were last relaxed with four k-points in place of one, which by itself changed their energies by up to 0.01 eV. HSE06 wasn't run in that cell, and its energies at those charges are given the same changes. Any other charge takes the change of the nearest one that was repeated.", "As the Fermi level rises through the gap, the defect's charge goes from +1 to 0. (+1/0) is shallow: no deeper state of its electron was found, and a hydrogen-like model with a calculated band mass of 0.11 free-electron masses binds it by roughly 0.013 eV. No negative state was found to be stable in the gap.", "Counting from the valence-band top, the study from r²SCAN+rVV10's energies, in the same gap, has (+1/0) shallow, about 0.013 eV from the conduction-band bottom by a hydrogen-like model.", "In HSE06 some of the charge is in a band at a charge of 0, so that state is left out.", "The defect's own relaxation in HSE06 gained 0.00 eV at +1.", "These further numbers aren't settled. A state at a charge of 0 isn't counted, since some of the charge is in a band. If it is counted, then by HSE06's own states, at +1 and 0, (+1/0) lies 0.74 eV inside the conduction band. The energy of so spread an electron depends on the cell. At its one k-point, the perfect crystal's lowest empty level lies 0.98 eV above the conduction-band bottom, and the electron gains up to 0.07 eV by exchange with itself.", "A shallow level's depth isn't the hybrid's own, since the model takes the mass and permittivity that the study in r²SCAN used."], "on DD-RSH-CAM": ["Our DFT code then relaxed the perfect cell and two of the defect's structures in DD-RSH-CAM, on the same lattice but without dispersion forces. The perfect cell's atoms hardly moved. The valence-band top is the perfect cell's highest level, moved by DD-RSH-CAM's step from its k-point to the true top, and the gap of 2.0 eV is DD-RSH-CAM's by our DFT code. DD-RSH-CAM's share of exact exchange falls from 100% at short range to 13% at long range, which is the inverse of the crystal's electronic permittivity, and is half way between at 0.4 Å.", "At each structure's end our DFT code searched for a lower electronic state, with the net spin free. The atoms were held in that search, so it can miss a state that is lower only once they have moved. For the states that count it found none more than 0.03 eV lower.", "With r²SCAN+rVV10, VASP also relaxed the states that are stable or nearly so in a larger supercell, of 128 atoms whose images lie 18.4 Å apart, and corrected them likewise. That changed their energies by −0.04 eV at +1. In that cell they and the perfect crystal were last relaxed with four k-points in place of one, which by itself changed their energies by up to 0.01 eV. DD-RSH-CAM wasn't run in that cell, and its energies at those charges are given the same changes. Any other charge takes the change of the nearest one that was repeated.", "As the Fermi level rises through the gap, the defect's charge goes from +1 to 0. (+1/0) is shallow: no deeper state of its electron was found, and a hydrogen-like model with a calculated band mass of 0.11 free-electron masses binds it by roughly 0.013 eV. No negative state was found to be stable in the gap.", "Counting from the valence-band top, the study from r²SCAN+rVV10's energies, in HSE06's gap of 1.6 eV, has (+1/0) shallow, about 0.013 eV from the conduction-band bottom by a hydrogen-like model.", "In DD-RSH-CAM some of the charge is in a band at a charge of 0, so that state is left out.", "The defect's own relaxation in DD-RSH-CAM gained 0.00 eV at +1.", "These further numbers aren't settled. A state at a charge of 0 isn't counted, since some of the charge is in a band. If it is counted, then by DD-RSH-CAM's own states, at +1 and 0, (+1/0) lies 0.61 eV inside the conduction band. The energy of so spread an electron depends on the cell. At its one k-point, the perfect crystal's lowest empty level lies 0.98 eV above the conduction-band bottom, and the electron gains up to 0.20 eV by exchange with itself.", "A shallow level's depth isn't the hybrid's own, since the model takes the mass and permittivity that the study in r²SCAN used."]}, "run_times": ["HSE06 single point, with a search for lower states, in our DFT code (54 atoms): 442 s on 8 vCPUs (AMD EPYC).", "HSE06 relaxation, with a search for lower states, in our DFT code, 3 runs (54 to 55 atoms): 151 to 1,001 s each on 8 vCPUs (AMD EPYC, Intel Xeon).", "HSE06 band edges of the host in our DFT code (2 atoms): 4 s on 16 vCPUs (AMD EPYC).", "DD-RSH-CAM single point, with a search for lower states, in our DFT code (54 atoms): 529 s on 8 vCPUs (AMD EPYC).", "DD-RSH-CAM relaxation, with a search for lower states, in our DFT code, 3 runs (54 to 55 atoms): 184 to 778 s each on 8 vCPUs (AMD EPYC, Intel Xeon).", "DD-RSH-CAM band edges of the host in our DFT code (2 atoms): 7 s on 16 vCPUs (AMD EPYC).", "HSE06 single point of a reference in our DFT code (1 atoms): 9 s on 8 vCPUs (AMD EPYC).", "r²SCAN+rVV10 single point, with a search for lower states, in our DFT code, 2 runs (54 to 55 atoms): 55 to 56 s each on 8 vCPUs (AMD EPYC).", "r²SCAN+rVV10 single point of a reference in our DFT code (1 atoms): 4 s on 8 vCPUs (AMD EPYC)."]}